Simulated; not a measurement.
{"formula": "C7H10I2N2OSe", "space_group": "P-1", "property": "band gap", "method": {"name": "HSE06, without phonons or spin–orbit coupling, but for the values that name the coupling", "program": "dft", "known_error": ""}, "notes": ["HSE06's band edges were sought on its k-mesh, at points where the ground state's bands lie at or near their edges, and where its own levels pointed to a narrower gap. So a place that symmetry doesn't fix is usually taken from those bands, and is only rough.", "The change that spin–orbit coupling makes to the gap is from HSE06 made self-consistent with it.", "Coordinates of k are in the reciprocal axes of the conventional cell."], "values": {"band_gap_eV": 2.94, "gap_type": "indirect, but nearly direct", "valence_top_at": "near k = (−0.28, 0.36, 0.05)", "conduction_bottom_at": "zone-boundary point k = (0.5, 0, 0)", "least_direct_gap_eV": 2.97, "least_direct_gap_at": "near k = (−0.43, 0.23, 0.08)", "band_gap_with_spin_orbit_eV": 2.78, "gap_type_with_spin_orbit": "direct, or nearly so", "least_direct_gap_with_spin_orbit_eV": 2.78}, "structure": {"cell": {"a": 6.562, "b": 7.585, "c": 12.918, "alpha": 76.83, "beta": 88.07, "gamma": 74.73}, "sites": [["C", "2i", 0.0105, 0.4768, 0.2506], ["C", "2i", 0.0032, 0.6907, 0.067], ["C", "2i", 0.045, 0.3082, 0.4324], ["C", "2i", 0.1334, 0.5466, 0.1586], ["C", "2i", 0.1462, 0.7638, 0.9822], ["C", "2i", 0.2017, 0.5021, 0.7499], ["C", "2i", 0.3013, 0.5742, 0.6561], ["H", "2i", 0.0976, 0.1927, 0.9032], ["H", "2i", 0.1035, 0.3709, 0.9678], ["H", "2i", 0.0539, 0.8627, 0.9146], ["H", "2i", 0.2307, 0.7263, 0.5012], ["H", "2i", 0.2262, 0.423, 0.1313], ["H", "2i", 0.2503, 0.6044, 0.1884], ["H", "2i", 0.2515, 0.6495, 0.9523], ["H", "2i", 0.2453, 0.8353, 0.0143], ["H", "2i", 0.3001, 0.4249, 0.8193], ["H", "2i", 0.2857, 0.3802, 0.3437], ["O", "2i", 0.4913, 0.558, 0.644], ["N", "2i", 0.1278, 0.3832, 0.3425], ["N", "2i", 0.1635, 0.6715, 0.5692], ["Se", "2i", 0.2206, 0.1835, 0.5526], ["I", "2i", 0.0932, 0.9153, 0.3154], ["I", "2i", 0.4468, 0.0107, 0.1898]], "relaxed_in": "r²SCAN+rVV10", "starting_structure": "a measured one from the Crystallography Open Database"}, "ground_state": {"method": "r²SCAN+rVV10", "program": "dft", "energy_above_hull_meV_per_atom": 202, "band_gap_eV": 2.29, "band_gap_with_spin_orbit_eV": 2.15, "magnetic_order": "none"}, "run_times": {"this_property": ["HSE06 single point with band energies (46 atoms, 18 k-points, bands at 8 k-points): 51 s on 32 vCPUs (Intel Xeon).", "HSE06 single point with band energies (46 atoms, 8 k-points, bands at 3 k-points): 18 s on 16 vCPUs (AMD EPYC).", "HSE06+SOC single point with band energies (46 atoms, 8 k-points, bands at 3 k-points): 3.9 min on 32 vCPUs (Intel Xeon).", "Together these used 2.6 vCPU-hours."]}}